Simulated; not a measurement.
{"formula": "Cu2BeSiS4", "space_group": "I-42m", "property": "lattice thermal conductivity", "of": {"temperature_K": 300}, "method": {"name": "the phonons' Boltzmann equation with three-phonon, four-phonon and isotope scattering, and wave-like tunnelling between branches, on forces from r²SCAN", "program": "The DFT code, phono3py 4.13 and FourPhonon 1.3, with our own scripts for the force constants", "known_error": "In our test of r²SCAN near 300 K on 44 crystals that are bonded in three dimensions, it lay typically 13% above single crystals' measured values and 50% above polycrystals', and one in ten was off by a factor of 2."}, "notes": ["The crystal is taken as perfectly ordered, and any mixing of its elements on one kind of site, as in a solid solution, would usually lower the conductivity, and greatly if their masses differ widely.", "The conductivity is a mean over directions, for the perfect lattice as it is at 0 K, whether or not that survives to this temperature.", "The force constants were fitted to the forces in 140 randomly displaced supercells, with Born charges found by perturbation theory with r²SCAN.", "The strongest bonds set the cubic forces' share, which says little of a loosely held atom.", "The carriers' medians are weighted by the heat that each mode carries, and that of the free path needn't be the product of the other two. These medians follow whichever modes still carry the heat, so more scattering can raise them.", "Branches are counted from the lowest at each wavevector.", "The phonons' mesh has 1,210 wavevectors, and a listed mode's share of the heat is that of all its equivalent wavevectors together. The modes nearest Γ also stand for the longer waves that the mesh misses, so their shares, and those of the lowest frequencies, depend on the mesh.", "Tunnelling between branches is in the conductivity, and is left out of the shares of the heat and of the medians.", "The grains' walls are taken to scatter every phonon. The values by axis within one grain have the bulk crystal's tunnelling.", "Wavevectors q are in the reciprocal axes of the conventional cell.", "The remaining notes are on the crystal's structure and ground state.", "r²SCAN puts Cu's and Ag's filled d levels too high, so such a compound's gap is typically 0.6 to 1.1 eV too narrow, and can close."], "caution": "The crystal's structure or ground state is in some doubt; see the notes after the results.", "values": {"conductivity_W_per_m_K": 10, "conductivity_by_axis_W_per_m_K": {"a": 10, "b": 10, "c": 9.2}, "isotopically_pure_conductivity_W_per_m_K": 10, "conductivity_in_100_nm_grains_W_per_m_K": 4.8, "conductivity_by_axis_within_one_100_nm_grain_W_per_m_K": {"a": 5.5, "b": 5.5, "c": 3.3}, "frequency_below_which_heat_is_carried_in_100_nm_grains_cm-1": {"50%": 79, "90%": 181}, "percent_of_heat_by_the_lowest_three_branches_in_100_nm_grains": 60, "lattice_thermal_diffusivity_mm2_per_s": 4.8, "isochoric_heat_capacity_MJ_per_m3_K": 2.1, "heat_carriers": {"median_free_path_nm": 130, "median_speed_km_per_s": 3.2, "median_lifetime_ps": 34, "percent_of_heat_capacity_that_carries_half_the_heat": 0.47}, "frequency_below_which_heat_is_carried_cm-1": {"50%": 49, "90%": 160}, "percent_of_heat_by_frequency_cm-1": {"0 to 40": 38, "40 to 60": 23, "60 to 80": 13, "80 to 100": 5, "100 to 120": 2, "120 to 140": 2, "140 to 160": 7, "160 to 180": 5, "180 to 200": 1, "over 200": 4}, "percent_of_heat_by_branch": {"1": 34, "2": 24, "3": 22, "4": 1, "5": 1, "6": 0, "7 to 24": 18}, "modes_that_carry_the_most_heat": [{"branch": 3, "at": "q = (1/11, 0, 0)", "equivalent_wavevectors": 4, "frequency_cm-1": 36, "speed_km_per_s": 5.7, "lifetime_ps": 92, "percent_of_heat": 5.6}, {"branch": 1, "at": "q = (1/11, 0, 0)", "equivalent_wavevectors": 4, "frequency_cm-1": 23, "speed_km_per_s": 3.7, "lifetime_ps": 210, "percent_of_heat": 5.4}, {"branch": 3, "at": "q = (0, 0, 1/5)", "equivalent_wavevectors": 2, "frequency_cm-1": 39, "speed_km_per_s": 6.1, "lifetime_ps": 120, "percent_of_heat": 4.2}, {"branch": 3, "at": "q = (1/11, 0, 1/5)", "equivalent_wavevectors": 8, "frequency_cm-1": 56, "speed_km_per_s": 5.9, "lifetime_ps": 34, "percent_of_heat": 3.9}, {"branch": 1, "at": "q = (1/11, 0, 1/5)", "equivalent_wavevectors": 8, "frequency_cm-1": 25, "speed_km_per_s": 2.8, "lifetime_ps": 130, "percent_of_heat": 3.4}, {"branch": 1, "at": "q = (1/11, 1/11, 0)", "equivalent_wavevectors": 4, "frequency_cm-1": 24, "speed_km_per_s": 2.7, "lifetime_ps": 280, "percent_of_heat": 3.3}, {"branch": 1, "at": "q = (0, 0, 1/5)", "equivalent_wavevectors": 2, "frequency_cm-1": 24, "speed_km_per_s": 3.8, "lifetime_ps": 210, "percent_of_heat": 2.9}, {"branch": 2, "at": "q = (0, 0, 1/5)", "equivalent_wavevectors": 2, "frequency_cm-1": 24, "speed_km_per_s": 3.8, "lifetime_ps": 210, "percent_of_heat": 2.9}], "heat_capacity_weighted_anharmonic_linewidth_percent_of_frequency": 2.1, "cubic_forces_at_classical_thermal_displacements_percent_of_harmonic": 18, "four_phonon_percent_of_heat_carrying_phonons_scattering": 11, "tunnelling_percent_of_conductivity": 2}, "structure": {"cell": {"a": 5.005, "c": 10.596}, "sites": [["Cu", "4d", 0, 0.5, 0.25], ["Be", "2a", 0, 0, 0], ["Si", "2b", 0, 0, 0.5], ["S", "8i", 0.2493, 0.2493, 0.1158]], "relaxed_in": "r²SCAN", "starting_structure": "a calculated one, made by putting other elements into a structure from the Materials Project or the Crystallography Open Database and relaxing it with the learned potential PET-OMat"}, "ground_state": {"method": "r²SCAN", "program": "dft", "energy_above_hull_meV_per_atom": 35, "magnetic_order": "none"}, "notes_on_the_results": {"notes": ["The conductivity would be 13% higher without four-phonon scattering, and unchanged in the relaxation-time approximation.", "Our own correction for the longest sound waves, which phono3py's mesh samples poorly, gives 17% of the conductivity.", "Tunnelling isn't calculated again for the mean values without four-phonon scattering, with one isotope of each element and in grains, but is held at 0.17 W/(m K).", "By the fitted force constants, the lowest optical mode at Γ is 110 cm⁻¹, moving the atoms mostly along c, with 89% of its kinetic energy on Cu and 11% on S; and the lowest mode of the waves that double the cell, at q = (1/2, 1/2, 0), is 72 cm⁻¹, moving the atoms mostly perpendicular to c, with 81% of its kinetic energy on Cu and 19% on S.", "A separate calculation of its harmonic spectrum, by frozen waves, found no imaginary mode at its own wavevectors.", "The remaining notes are on the crystal's structure and ground state.", "The crystal lies 35 meV per atom above another structure of this formula, one from our own calculations in space group I-4."]}, "run_times": {"this_property": ["Drawing of randomly displaced supercells: 1 s on 4 vCPUs (AMD EPYC).", "r²SCAN single point, 64 runs: from 8 s (40 atoms, 12 k-points) to 18 s (40 atoms, 24 k-points) on 16 vCPUs, summing to 12 min.", "r²SCAN single point, 80 runs: from 13 s (24 atoms, 16 k-points) to 28 s (32 atoms, 16 k-points) on 4 vCPUs (AMD EPYC), summing to 26 min.", "r²SCAN DFPT permittivity and Born charges with their ground state (8 atoms, 128 k-points, further k-points of its own for the field's response): 28 s on 4 vCPUs (AMD EPYC).", "phono3py and FourPhonon, phonon Boltzmann transport with three-phonon scattering and randomly sampled four-phonon processes, after a fit of force constants to given forces (8 atoms, 1,210 three-phonon q-points): 2.9 min on 16 vCPUs (AMD EPYC).", "Together these used 5.6 vCPU-hours."]}}